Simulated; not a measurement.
{"formula": "SrSbS2F", "space_group": "P-1", "property": "point defect", "of": {"defect": "N on S's site", "site": ["S", "2i", 0.1599, 0.3813, 0.3772]}, "method": {"name": "r²SCAN+rVV10 supercell at one k-point, searched from several starting structures in PBEsol, corrected for its size, and set against HSE06's band edges", "program": "VASP 6.6.1, with our DFT code for the band edges and the permittivity, and pydefect 0.10.1 for the correction", "known_error": "Twenty-four acceptors' levels were 0.26 eV from measured ones on average, and mostly too deep; formation energies were 0.5 eV off for Schottky and Frenkel pairs, nearly all in halides, and a like calculation of neutral oxygen vacancies was 0.8 eV off."}, "notes": ["Charges from +1 to −1 were calculated, in a supercell of 80 atoms whose images lie 11.7 Å apart. There, at one mean-value k-point, away from Γ, VASP relaxed twelve defect structures with PBEsol, and then, with r²SCAN+rVV10, the best at each charge that the defect held. A relaxation stops, often at its first step in the second functional, once it is predicted to gain under 4 meV more in the first or 8 meV in the second, and that gain is counted. One that runs out of steps may have up to 50 meV left. The size correction (after Kumagai and Oba) uses a static permittivity of 10.0 to 14.3 by axis. Of three sites it is on the one that is lowest at a charge of −1, by 0.50 and 0.58 eV in PBEsol. Its other charges were started only there, and on another site its levels may differ. Of the four sites that S has, only three were calculated.", "F₂ and N₂ are taken as no richer than at 1000 K and 1 bar, and all else is at 0 K.", "The remaining notes are on the crystal's structure and ground state.", "The gap in r²SCAN+rVV10 is typically 20 to 30% too narrow, by our tests."], "caution": "Some of these results are doubtful; see the notes after them.", "structure": {"cell": {"a": 5.785, "b": 5.857, "c": 13.34, "alpha": 85.58, "beta": 86.12, "gamma": 89.84}, "sites": [["Sr", "2i", 0.2318, 0.4792, 0.106], ["Sr", "2i", 0.2682, 0.0162, 0.8939], ["Sb", "2i", 0.2295, 0.9635, 0.3688], ["Sb", "2i", 0.2735, 0.5975, 0.6318], ["S", "2i", 0.1599, 0.3813, 0.3772], ["S", "2i", 0.2186, 0.9615, 0.1909], ["S", "2i", 0.2809, 0.5278, 0.8093], ["S", "2i", 0.335, 0.0203, 0.6291], ["F", "2i", 0.0001, 0.2489, 0.9993], ["F", "2i", 0.5, 0.2516, 0.9992]], "relaxed_in": "r²SCAN+rVV10", "starting_structure": "a calculated one from the Open Quantum Materials Database"}, "values": {"host_band_gap_eV": 2.06, "stable_charges": [1, 0, -1], "transition_levels": [{"charges": "+1/0", "above_valence_band_eV": 1.15, "below_conduction_band_eV": 0.91}, {"charges": "0/-1", "above_valence_band_eV": 1.16, "below_conduction_band_eV": 0.9}], "formation_energy_with_fermi_level_at_valence_band_top_eV": {"+1": 1.7, "0": 2.85, "-1": 4.01}, "formation_energy_with_fermi_level_in_mid_gap_eV": 2.73, "growth_for_these_energies": {"favours_the_defect": "most", "chemical_potentials_from_elements_at_0_K_eV": {"N": -1.03, "S": -0.72}, "in_equilibrium_with": ["N₂ gas at 1000 K and 1 bar", "elemental Sb", "solid SrF₂ from the Materials Project", "solid SrS from the Materials Project"]}, "unpaired_electrons": {"+1": 0, "0": 1, "-1": 0}, "capture_of_a_carrier": {"charge_before": -1, "captures": "hole", "zero_phonon_line_eV": 1.16, "relaxation_energy_eV": 0.46, "mean_phonon_energy_meV": 27, "huang_rhys_factor": 17.2, "classical_barrier_to_nonradiative_capture_eV": 0.27, "emission_peak_if_radiative_eV": 0.7, "emission_width_at_300_K_eV": 0.38}}, "ground_state": {"method": "r²SCAN+rVV10", "program": "our DFT code", "energy_above_hull_meV_per_atom": 0, "magnetic_order": "none"}, "notes_on_the_results": {"notes": ["Aligned by the mean electrostatic potential, HSE06's valence-band top lies 0.31 eV below r²SCAN+rVV10's, and its conduction-band bottom 0.16 eV above r²SCAN+rVV10's, whose gap is 1.59 eV with the supercell's settings. These values leave out spin–orbit coupling, which hardly changes the ground state's gap. Unless it is said below, a deep level stays put while those edges move, so its depth changes by that edge's shift.", "At a charge of −1, it has 2 Sb at 2.01 Å, where S had 2 Sb at 2.49 to 2.52 Å, and lies 0.5 Å off the site. At a charge of 0, with one unpaired electron and 67% of the atoms' spin on one N, it has 2 Sb at 2.07 Å, where S had 2 Sb at 2.49 to 2.52 Å, and lies 0.7 Å off the site. At a charge of +1, it has 1 S at 1.79 Å and 2 Sb at 2.11 to 2.14 Å, where S had 2 Sb at 2.49 to 2.52 Å, and lies 1.3 Å off the site, and one Sb atom has moved 0.7 Å towards the defect's site.", "At a charge of −1 the defect can capture a hole from the valence-band top, which frees 1.16 eV. The atoms then move, by 3.6 amu^½ Å in mass-weighted distance, and give 0.46 eV to phonons, so the emission peaks at 0.70 eV. Of that relaxation, 0.13 eV is the correction for the cell's size, mostly for the ions' polarisation beyond it. The motion and its forces are only those within the cell. By the forces that set off that motion, the phonons' mean energy is 27 meV, and so the Huang–Rhys factor is 17. That makes the band 0.26 eV wide at half its height in the cold, and 0.38 eV at 300 K. The two states' parabolas cross 0.27 eV up, which is the classical barrier to capture without light. Any error in HSE06's gap passes into these energies. Stiff modes rule the phonons' mean energy, so the Huang–Rhys factor is a lower bound. The hole is taken from its band's edge, though by this method it first traps itself in this crystal, by 0.18 eV, which would lower the zero-phonon line by as much. In our tests in GaN, this method's emission peaks were 0.15 to 0.9 eV too low.", "The charge 0 is stable by only 0.01 eV, which is within this method's error, so it may not be stable at all. Only the nearest neighbours are listed, so longer bonds may be left out."]}, "run_times": {"this_property": ["Our DFT code, r²SCAN single point (20 atoms, 24 k-points): 19 s on 4 vCPUs (AMD EPYC).", "Our DFT code, r²SCAN single point (20 atoms, 100 k-points): 16 s on 16 vCPUs (AMD EPYC).", "Our DFT code, r²SCAN single point with band energies, 3 runs (20 atoms, 24 k-points): from 8 s (bands at 15 k-points) to 13 s (bands at 70 k-points) on 16 vCPUs (AMD EPYC), summing to 33 s.", "Our DFT code, HSE06 single point with band energies (20 atoms, 24 k-points, bands at 3 k-points): 2.0 min on 32 vCPUs (Intel Xeon).", "Our DFT code, r²SCAN single point with band energies (20 atoms, 50 k-points, bands at 4 k-points): 13 s on 16 vCPUs (Intel Xeon).", "Our DFT code, r²SCAN DFPT Γ-point phonons, permittivity and Born charges with their ground state (20 atoms, 36 k-points, further k-points of its own for the field's response): 4.0 min on 16 vCPUs (Intel Xeon).", "pydefect, finite-size charge corrections, 12 runs: 2 to 3 s each on 4 vCPUs, summing to 26 s.", "Its runs, timed or not, include those on the perfect crystal, and any on an element, but not those behind its hull of competing phases."]}}